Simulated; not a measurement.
{"formula": "C13H18O6", "space_group": "C2", "property": "Bader charges", "method": {"name": "r²SCAN+rVV10, with Bader's analysis of the density", "program": "our DFT code", "known_error": "In our tests on over 100 crystals, our DFT code's and VASP's mean charges of an element differed by 0.01 e in the median, and by about 0.3 e at most, in perchlorates, where our DFT code's match a calculation with all the electrons."}, "notes": ["Sites are numbered by element in the order of the structure's list, and are given only where an element's atoms differ by 0.05 e or more.", "A Bader charge is not an oxidation state: in a salt it's usually smaller, and in an alloy it also counts how the atoms share the space.", "Our own script averages the atoms' charges, and gives any maximum of the density on a bond between two like atoms of a non-metal or metalloid to those atoms.", "The remaining notes are on the crystal's structure and ground state.", "In a crystal of molecules, the gap in r²SCAN+rVV10 was typically 35 to 45% narrower than by G₀W₀ in our tests."], "values": {"mean_charges_e": {"C": 0.46, "H": 0.06, "O": -1.17}, "charges_of_unlike_sites_e": {"C1": 0.53, "C2": 1.59, "C3": 0.42, "C4": 0.04, "C5": 0.44, "C6": 0.94, "C7": 0.47, "C8": 0.07, "C9": -0.04, "C10": 1.61, "C11": -0.03, "C12": 0.0, "C13": -0.01, "H1": 0.04, "H2": 0.06, "H3": 0.08, "H4": 0.12, "H5": 0.03, "H6": 0.05, "H7": 0.07, "H8": 0.1, "H9": 0.03, "H10": 0.05, "H11": 0.06, "H12": 0.04, "H13": 0.05, "H14": 0.07, "H15": 0.07, "H16": 0.04, "H17": 0.03, "H18": 0.03, "O1": -1.13, "O2": -1.23, "O3": -1.16, "O4": -1.15, "O5": -1.24, "O6": -1.14}, "mean_basin_volumes_Å3": {"C": 8.2, "H": 6.3, "O": 15.3}}, "structure": {"cell": {"a": 14.413, "b": 12.285, "c": 7.146, "beta": 96.01}, "sites": [["C", "4c", -0.003, 0, 0.2447], ["C", "4c", 0.0182, 0.803, 0.2675], ["C", "4c", 0.0244, 0.4258, 0.7426], ["C", "4c", 0.0534, 0.9142, 0.2886], ["C", "4c", 0.1094, 0.6878, 0.8135], ["C", "4c", 0.1216, 0.1264, 0.2948], ["C", "4c", 0.1396, 0.2196, 0.015], ["C", "4c", 0.1533, 0.9283, 0.3707], ["C", "4c", 0.1695, 0.0453, 0.4273], ["C", "4c", 0.1801, 0.3923, 0.6903], ["C", "4c", 0.2199, 0.0828, 0.5815], ["C", "4c", 0.2199, 0.8907, 0.2272], ["C", "4c", 0.2293, 0.5202, 0.2617], ["H", "4c", 0.0137, 0.4351, 0.1352], ["H", "4c", 0.0073, 0.493, 0.6461], ["H", "4c", 0.0072, 0.3489, 0.6719], ["H", "4c", 0.0759, 0.9906, 0.8072], ["H", "4c", 0.0651, 0.2372, 0.9951], ["H", "4c", 0.0721, 0.638, 0.9074], ["H", "4c", 0.1041, 0.6515, 0.6734], ["H", "4c", 0.1256, 0.2085, 0.3532], ["H", "4c", 0.1768, 0.2886, 0.0845], ["H", "4c", 0.1543, 0.5351, 0.2584], ["H", "4c", 0.1658, 0.8755, 0.494], ["H", "4c", 0.1634, 0.2056, 0.8774], ["H", "4c", 0.182, 0.6958, 0.869], ["H", "4c", 0.2023, 0.8061, 0.1902], ["H", "4c", 0.2104, 0.9393, 0.0995], ["H", "4c", 0.225, 0.171, 0.5943], ["H", "4c", 0.2415, 0.4329, 0.2732], ["H", "4c", 0.251, 0.0489, 0.8737], ["O", "4c", 0.0218, 0.1049, 0.2617], ["O", "4c", 0.0654, 0.7225, 0.3105], ["O", "4c", 0.0723, 0.7963, 0.8028], ["O", "4c", 0.1222, 0.4295, 0.8113], ["O", "4c", 0.1529, 0.3608, 0.5332], ["O", "4c", 0.1581, 0.1225, 0.121]], "relaxed_in": "r²SCAN+rVV10", "starting_structure": "a measured one from the Crystallography Open Database"}, "ground_state": {"method": "r²SCAN+rVV10", "program": "our DFT code", "energy_above_hull_meV_per_atom": 223, "magnetic_order": "none"}, "notes_on_the_results": {"notes": ["The remaining notes are on the crystal's structure and ground state.", "Its volume ends 6% smaller than in the measured structure from which it began. The calculation leaves out thermal and zero-point expansion."]}, "run_times": {"this_property": ["Our DFT code, r²SCAN+rVV10 single point with Bader charges (74 atoms, 64 k-points): 56 s on 16 vCPUs (Intel Xeon)."]}}